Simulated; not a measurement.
{"formula": "AsTeS3", "space_group": "P2_1/c", "property": "orbital make-up of the electronic states", "method": {"name": "r²SCAN+rVV10, with Löwdin's projections of the states", "program": "our DFT code", "known_error": "In our tests on 61 crystals, our DFT code and VASP agreed within 0.05 eV on a centre and 1 point on a share nine times in ten, but another choice of orbitals often changes a share by 10 to 60% of itself, and typically moves a centre by 0.1 eV, or by 0.3 for an early metal's d and 0.7 for a metal's p."}, "notes": ["Our DFT code projects the states on free atoms' orbitals, made orthogonal by Löwdin's method, and our own script averages over energy, so counts and shares are approximate.", "A shell's centre is the mean energy of the middle 80% of its filled states, over all its element's atoms, and its marks are the means around their 10% and 90% points. Its count includes its share of the bonds, so a formally empty shell has one too.", "Energies are from the valence-band top, and states are counted down to −17 eV. A shell may have gaps between its marks, so its centre is a mean and needn't be a level. Weight in a distant band can pull a mark far out, and the centre too.", "The shares of the highest filled and the lowest empty state are means over any states that are degenerate with them. Those within 0.3 eV can differ, since a flatter band nearby can outweigh that state.", "The rest of the states lies in shells that aren't named, such as most elements' outer s, or in no orbital, as between the atoms.", "These states are calculated without spin–orbit coupling, which would split Te 5p, and could mix or swap the make-up of the band edges.", "The remaining notes are on the crystal's structure and ground state.", "The ground state's two gaps alone don't show whether spin–orbit coupling has inverted the bands."], "caution": "The crystal's structure or ground state is in some doubt; see the notes after the results.", "values": {"filled_shells": {"As 4s": {"electrons_per_atom": 1.8, "centre_eV": -10.98, "lower_mark_eV": -15.5, "upper_mark_eV": -3.1}, "As 4p": {"electrons_per_atom": 2.7, "centre_eV": null, "lower_mark_eV": null, "upper_mark_eV": -2.1}, "Te 5s": {"electrons_per_atom": 1.9, "centre_eV": -11.47, "lower_mark_eV": -15.5, "upper_mark_eV": -3.5}, "Te 5p": {"electrons_per_atom": 3.3, "centre_eV": null, "lower_mark_eV": null, "upper_mark_eV": -1.1}, "S 3p": {"electrons_per_atom": 4.4, "centre_eV": -3.42, "lower_mark_eV": -7.1, "upper_mark_eV": -1.3}}, "shares_within_0.3_eV_of_the_valence_band_top_percent": {"Te 5p": 53, "S 3p": 40, "As 4p": 2, "Te 5s": 1, "the rest": 4}, "shares_within_0.3_eV_of_the_conduction_band_bottom_percent": {"Te 5p": 48, "S 3p": 41, "As 4p": 5, "Te 5s": 1, "the rest": 5}, "shares_of_the_highest_filled_state_percent": {"Te 5p": 53, "S 3p": 41, "As 4p": 1, "Te 5s": 1, "the rest": 3}, "shares_of_the_lowest_empty_state_percent": {"Te 5p": 50, "S 3p": 40, "As 4p": 3, "Te 5s": 1, "the rest": 5}}, "structure": {"cell": {"a": 3.569, "b": 16.459, "c": 9.016, "beta": 91.26}, "sites": [["As", "4e", 0.2515, 0.1237, 0.4737], ["Te", "4e", 0.2913, 0.5839, 0.6313], ["S", "4e", 0.2465, 0.7059, 0.9482], ["S", "4e", 0.2528, 0.029, 0.6586], ["S", "4e", 0.2747, 0.0949, 0.0657]], "relaxed_in": "r²SCAN+rVV10", "starting_structure": "a calculated one from the Alexandria database"}, "ground_state": {"method": "r²SCAN+rVV10", "program": "our DFT code", "energy_above_hull_meV_per_atom": 113, "magnetic_order": "none"}, "notes_on_the_results": {"notes": ["Part of As 4p lies far down, among the s bands, which pull its lower mark down to −12.8 eV, and can pull its centre too, which comes out at −5.12 eV, so neither is given as a value.", "Part of Te 5p lies far down, among the s bands, which pull its lower mark down to −10.8 eV, and can pull its centre too, which comes out at −4.53 eV, so neither is given as a value.", "The remaining notes are on the crystal's structure and ground state.", "In r²SCAN+rVV10, a gap as narrow as this crystal's is often half the real one, or less."]}, "run_times": {"this_property": ["Our DFT code, r²SCAN+rVV10 single point with density of states (20 atoms, 96 k-points, 384-point k-mesh for the density of states): 58 s on 16 vCPUs (AMD EPYC)."]}}